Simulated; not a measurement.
{"material": "monolayer ZrSe₂ on Zn(0001)", "family": "contacts to monolayer semiconductors", "design": {"channel": "ZrSe2", "contact": "Zn", "face": null}, "system": "monolayer ZrSe₂ on Zn(0001)", "channel": "ZrSe₂", "contact": "Zn", "contact_structure": "hcp", "contact_face": "(0001)", "method": "One unstrained sheet on a slab of the contact, relaxed in r²SCAN+rVV10 by our DFT code, with 0.1 eV of Gaussian smearing, from a structure that the learned potential PET-MAD had chosen and relaxed. The free sheet's HSE06 band edges, with spin–orbit shifts from r²SCAN in VASP, are placed by the electrostatic potential at the sheet's innermost atoms. The values are the cells' weighted mean.", "check_against_measurements": {"summary": "Against published spectra of 18 monolayers on clean conductors (such as those of Bruix et al.), hole barriers were 0.20 eV off (root mean square, and 0.64 at worst), and the change from one channel to another 0.13 eV off, while three monolayer transistors' electron barriers (Xing et al. and Liu et al.) were 0.16 to 0.63 eV under the calculated ones. The change from one contact to another is much less sure: in those spectra it was 0.23 eV off, no better than predicting no change (0.20), and in devices, mostly of thicker flakes that were calculated as one sheet, it was 0.34 eV off against 0.42, a gain that rests on one laboratory's series, with only 5 of 14 large calculated changes measured at half their size or more. One more measured contact gave no result, as its relaxation didn't settle. A later comparison, with one spectrum each of MoSSe, WSSe, PtTe₂, phosphorene, arsenene and PbI₂ (such as that of Sakano et al.), was worse: their hole barriers were 0.38 eV off (0.73 for phosphorene), and a change of channel 0.41 eV, against 0.73 for predicting none. Beyond those, only the dichalcogenides of Mo and W, PtSe₂, InSe and GaSe were compared. The other properties, the metallic compounds and most of the other contacts weren't.", "properties": {"electron barrier": {"bar": "missed, with an error of 0.23 eV in a change of contact in spectra, against 0.20 for predicting no change, though it met the bar in devices and, over all the spectra, for a change of channel", "least_change_taken_as_resolved": "0.45 eV"}, "hole barrier": {"bar": "missed, with an error of 0.23 eV in a change of contact in spectra, against 0.20 for predicting no change, though it met the bar in devices and, over all the spectra, for a change of channel", "least_change_taken_as_resolved": "0.45 eV"}}, "failed": {"a barrier's change between two contacts, against spectra": "an error in a change of 0.23 eV, against a bar of 0.40 and 0.20 for predicting no change, though it beat that against devices"}}, "limits": "This is an ideal, clean and static contact to an undoped sheet, unlike a metal that is evaporated straight onto one. The free sheet's edges are moved rigidly, which leaves out the contact's screening of the gap and the mixing of their states. Barriers read from transistors can be far lower. Only pure Fe, Co and Ni have spin, and no charge density wave is looked for, though a contact's free top layer can relax into one. The sheet can shift one thin slab's work function by up to about 0.3 eV.", "caution": "Some of these results are doubtful; see the notes after them.", "definitions": "The electron barrier is the sheet's conduction edge less the Fermi level, and the hole barrier the Fermi level less its valence edge. The spacing is between the two facing planes of atoms. The work of separation parts the two without letting either relax.", "free_sheet": {"structure": "1T", "lattice_A": [3.792, 3.792], "ionisation_energy_eV": 6.015, "electron_affinity_eV": 4.972}, "values": {"electron_barrier_eV": 0.237, "hole_barrier_eV": 0.806, "work_function_of_slab_underside_eV": 4.298, "vacuum_level_change_on_adding_sheet_eV": 0.79, "rigid_work_of_separation_J_per_m2": 0.588, "spacing_between_outer_planes_A": 2.957}, "cells": [{"contact_thickness": "4 planes", "contact_strains": [-0.0006, -0.0006], "area_A2": 112.09, "weight": 0.5, "values": {"electron_barrier_eV": 0.247, "hole_barrier_eV": 0.795, "work_function_of_slab_underside_eV": 4.344, "vacuum_level_change_on_adding_sheet_eV": 0.763, "rigid_work_of_separation_J_per_m2": 0.576, "spacing_between_outer_planes_A": 2.962}, "largest_force_eV_per_A": 0.035, "structure_from_learned_potential": {"cell_A": [[11.377, 0.0, 0.0], [-5.688, 9.853, 0.0], [0.0, 0.0, 27.527]], "symbols": ["Zr", "Se", "Se", "Zr", "Se", "Se", "Zr", "Se", "Se", "Zr", "Se", "Se", "Zr", "Se", "Se", "Zr", "Se", "Se", "Zr", "Se", "Se", "Zr", "Se", "Se", "Zr", "Se", "Se", "Zn", "Zn", "Zn", "Zn", "Zn", "Zn", "Zn", "Zn", "Zn", "Zn", "Zn", "Zn", "Zn", "Zn", "Zn", "Zn", "Zn", "Zn", "Zn", "Zn", "Zn", "Zn", "Zn", "Zn", "Zn", "Zn", "Zn", "Zn", "Zn", "Zn", "Zn", "Zn", "Zn", "Zn", "Zn", "Zn", "Zn", "Zn", "Zn", "Zn", "Zn", "Zn", "Zn", "Zn", "Zn", "Zn", "Zn", "Zn", "Zn", "Zn", "Zn", "Zn", "Zn", "Zn", "Zn", "Zn", "Zn", "Zn", "Zn", "Zn", "Zn", "Zn", "Zn", "Zn", "Zn", "Zn", "Zn", "Zn", "Zn", "Zn", "Zn", "Zn", "Zn", "Zn", "Zn", "Zn"], "positions_A": [[0.868, 9.228, 18.943], [0.854, 11.415, 20.494], [2.765, 10.337, 17.347], [-1.053, 12.519, 18.95], [-1.037, 14.689, 20.527], [0.849, 13.617, 17.351], [-2.921, 15.785, 18.964], [-2.941, 17.987, 20.509], [-1.033, 16.884, 17.362], [4.652, 9.218, 18.961], [4.644, 11.414, 20.514], [6.535, 10.309, 17.345], [2.757, 12.525, 18.957], [2.76, 14.704, 20.519], [4.655, 13.599, 17.35], [0.848, 15.791, 18.968], [0.863, 17.986, 20.518], [2.757, 16.862, 17.35], [8.427, 9.21, 18.944], [8.443, 11.401, 20.499], [10.332, 10.319, 17.352], [6.536, 12.503, 18.958], [6.552, 14.694, 20.515], [8.429, 13.604, 17.35], [4.657, 15.772, 18.958], [4.657, 17.985, 20.486], [6.565, 16.881, 17.351], [-3.297, 8.829, 14.236], [-2.992, 6.234, 14.665], [-0.908, 7.789, 14.218], [1.184, 9.326, 14.227], [-0.604, 5.196, 14.291], [1.484, 6.756, 14.705], [3.582, 8.31, 14.263], [-0.312, 2.587, 14.346], [1.791, 4.154, 14.518], [3.869, 5.702, 14.297], [5.996, 7.249, 14.339], [-0.003, -0.003, 14.559], [2.104, 1.559, 14.249], [4.202, 3.107, 14.27], [6.283, 4.662, 14.6], [4.49, 0.516, 14.707], [6.582, 2.06, 14.233], [8.677, 3.634, 14.273], [8.962, 1.033, 14.676], [-1.796, 8.988, 11.849], [-1.497, 6.396, 11.849], [0.599, 7.951, 11.849], [2.694, 9.507, 11.849], [0.898, 5.358, 11.849], [2.994, 6.914, 11.849], [5.09, 8.47, 11.849], [1.198, 2.766, 11.849], [3.293, 4.321, 11.849], [5.389, 5.877, 11.849], [-3.892, 7.433, 11.849], [1.497, 0.173, 11.849], [3.593, 1.728, 11.849], [5.688, 3.284, 11.849], [7.784, 4.84, 11.849], [5.988, 0.691, 11.849], [8.084, 2.247, 11.849], [-1.198, 3.803, 11.849], [10.479, 1.21, 11.849], [-3.293, 8.816, 9.445], [-2.994, 6.223, 9.445], [-0.898, 7.778, 9.445], [1.198, 9.334, 9.445], [-0.599, 5.186, 9.445], [1.497, 6.741, 9.445], [3.593, 8.297, 9.445], [-0.299, 2.593, 9.445], [1.796, 4.148, 9.445], [3.892, 5.704, 9.445], [5.988, 7.26, 9.445], [0.0, 0.0, 9.445], [2.096, 1.556, 9.445], [4.192, 3.111, 9.445], [6.287, 4.667, 9.445], [4.491, 0.519, 9.445], [6.587, 2.074, 9.445], [8.682, 3.63, 9.445], [8.982, 1.037, 9.445], [-1.796, 8.988, 7.0], [-1.497, 6.396, 7.0], [0.599, 7.951, 7.0], [2.694, 9.507, 7.0], [0.898, 5.358, 7.0], [2.994, 6.914, 7.0], [5.09, 8.47, 7.0], [1.198, 2.766, 7.0], [3.293, 4.321, 7.0], [5.389, 5.877, 7.0], [-3.892, 7.433, 7.0], [1.497, 0.173, 7.0], [3.593, 1.728, 7.0], [5.688, 3.284, 7.0], [7.784, 4.84, 7.0], [5.988, 0.691, 7.0], [8.084, 2.247, 7.0], [-1.198, 3.803, 7.0], [10.479, 1.21, 7.0]]}, "structure_after_dft": {"cell_A": [[11.377, 0.0, 0.0], [-5.688, 9.853, 0.0], [0.0, 0.0, 27.527]], "symbols": ["Zr", "Se", "Se", "Zr", "Se", "Se", "Zr", "Se", "Se", "Zr", "Se", "Se", "Zr", "Se", "Se", "Zr", "Se", "Se", "Zr", "Se", "Se", "Zr", "Se", "Se", "Zr", "Se", "Se", "Zn", "Zn", "Zn", "Zn", "Zn", "Zn", "Zn", "Zn", "Zn", "Zn", "Zn", "Zn", "Zn", "Zn", "Zn", "Zn", "Zn", "Zn", "Zn", "Zn", "Zn", "Zn", "Zn", "Zn", "Zn", "Zn", "Zn", "Zn", "Zn", "Zn", "Zn", "Zn", "Zn", "Zn", "Zn", "Zn", "Zn", "Zn", "Zn", "Zn", "Zn", "Zn", "Zn", "Zn", "Zn", "Zn", "Zn", "Zn", "Zn", "Zn", "Zn", "Zn", "Zn", "Zn", "Zn", "Zn", "Zn", "Zn", "Zn", "Zn", "Zn", "Zn", "Zn", "Zn", "Zn", "Zn", "Zn", "Zn", "Zn", "Zn", "Zn", "Zn", "Zn", "Zn", "Zn", "Zn"], "positions_A": [[0.871, 9.229, 18.891], [0.846, 11.414, 20.443], [2.774, 10.343, 17.304], [-1.055, 12.526, 18.902], [-1.04, 14.686, 20.491], [0.847, 13.625, 17.311], [-2.922, 15.791, 18.932], [-2.948, 17.992, 20.472], [-1.036, 16.887, 17.332], [4.656, 9.217, 18.931], [4.642, 11.416, 20.478], [6.526, 10.308, 17.306], [2.756, 12.525, 18.922], [2.759, 14.705, 20.482], [4.651, 13.602, 17.317], [0.845, 15.791, 18.934], [0.867, 17.987, 20.481], [2.752, 16.854, 17.305], [8.427, 9.211, 18.892], [8.443, 11.397, 20.45], [10.331, 10.322, 17.295], [6.538, 12.508, 18.92], [6.548, 14.694, 20.479], [8.422, 13.611, 17.312], [4.655, 15.775, 18.918], [4.657, 17.99, 20.433], [6.571, 16.877, 17.304], [-3.287, 8.824, 14.203], [-2.987, 6.238, 14.592], [-0.902, 7.786, 14.185], [1.19, 9.325, 14.194], [-0.601, 5.192, 14.251], [1.484, 6.752, 14.633], [3.587, 8.297, 14.231], [-0.306, 2.584, 14.263], [1.798, 4.15, 14.402], [3.888, 5.701, 14.257], [5.998, 7.254, 14.251], [0.008, -0.002, 14.486], [2.11, 1.555, 14.212], [4.204, 3.104, 14.227], [6.291, 4.654, 14.523], [4.496, 0.515, 14.65], [6.589, 2.058, 14.198], [8.681, 3.63, 14.245], [8.966, 1.025, 14.601], [-1.796, 8.988, 11.841], [-1.497, 6.396, 11.841], [0.599, 7.951, 11.841], [2.694, 9.507, 11.841], [0.898, 5.358, 11.841], [2.994, 6.914, 11.841], [5.09, 8.47, 11.841], [1.198, 2.766, 11.841], [3.293, 4.321, 11.841], [5.389, 5.877, 11.841], [-3.892, 7.433, 11.841], [1.497, 0.173, 11.841], [3.593, 1.728, 11.841], [5.688, 3.284, 11.841], [7.784, 4.84, 11.841], [5.988, 0.691, 11.841], [8.084, 2.247, 11.841], [-1.198, 3.803, 11.841], [10.479, 1.21, 11.841], [-3.293, 8.816, 9.492], [-2.994, 6.223, 9.492], [-0.898, 7.778, 9.492], [1.198, 9.334, 9.492], [-0.599, 5.186, 9.492], [1.497, 6.741, 9.492], [3.593, 8.297, 9.492], [-0.299, 2.593, 9.492], [1.796, 4.148, 9.492], [3.892, 5.704, 9.492], [5.988, 7.26, 9.492], [0.0, 0.0, 9.492], [2.096, 1.556, 9.492], [4.192, 3.111, 9.492], [6.287, 4.667, 9.492], [4.491, 0.519, 9.492], [6.587, 2.074, 9.492], [8.682, 3.63, 9.492], [8.982, 1.037, 9.492], [-1.796, 8.988, 7.074], [-1.497, 6.396, 7.074], [0.599, 7.951, 7.074], [2.694, 9.507, 7.074], [0.898, 5.358, 7.074], [2.994, 6.914, 7.074], [5.09, 8.47, 7.074], [1.198, 2.766, 7.074], [3.293, 4.321, 7.074], [5.389, 5.877, 7.074], [-3.892, 7.433, 7.074], [1.497, 0.173, 7.074], [3.593, 1.728, 7.074], [5.688, 3.284, 7.074], [7.784, 4.84, 7.074], [5.988, 0.691, 7.074], [8.084, 2.247, 7.074], [-1.198, 3.803, 7.074], [10.479, 1.21, 7.074]]}}, {"contact_thickness": "5 planes", "contact_strains": [-0.0006, -0.0006], "area_A2": 112.09, "weight": 0.5, "values": {"electron_barrier_eV": 0.226, "hole_barrier_eV": 0.816, "work_function_of_slab_underside_eV": 4.252, "vacuum_level_change_on_adding_sheet_eV": 0.817, "rigid_work_of_separation_J_per_m2": 0.599, "spacing_between_outer_planes_A": 2.951}, "largest_force_eV_per_A": 0.04, "structure_from_learned_potential": {"cell_A": [[11.377, 0.0, 0.0], [-5.688, 9.853, 0.0], [0.0, 0.0, 29.913]], "symbols": ["Zr", "Se", "Se", "Zr", "Se", "Se", "Zr", "Se", "Se", "Zr", "Se", "Se", "Zr", "Se", "Se", "Zr", "Se", "Se", "Zr", "Se", "Se", "Zr", "Se", "Se", "Zr", "Se", "Se", "Zn", "Zn", "Zn", "Zn", "Zn", "Zn", "Zn", "Zn", "Zn", "Zn", "Zn", "Zn", "Zn", "Zn", "Zn", "Zn", "Zn", "Zn", "Zn", "Zn", "Zn", "Zn", "Zn", "Zn", "Zn", "Zn", "Zn", "Zn", "Zn", "Zn", "Zn", "Zn", "Zn", "Zn", "Zn", "Zn", "Zn", "Zn", "Zn", "Zn", "Zn", "Zn", "Zn", "Zn", "Zn", "Zn", "Zn", "Zn", "Zn", "Zn", "Zn", "Zn", "Zn", "Zn", "Zn", "Zn", "Zn", "Zn", "Zn", "Zn", "Zn", "Zn", "Zn", "Zn", "Zn", "Zn", "Zn", "Zn", "Zn", "Zn", "Zn", "Zn", "Zn", "Zn", "Zn", "Zn", "Zn", "Zn", "Zn", "Zn", "Zn", "Zn", "Zn", "Zn", "Zn", "Zn", "Zn", "Zn", "Zn", "Zn", "Zn", "Zn", "Zn", "Zn", "Zn"], "positions_A": [[5.866, 3.787, 21.352], [5.865, 5.968, 22.911], [7.757, 4.866, 19.744], [3.957, 7.062, 21.36], [3.973, 9.251, 22.913], [5.867, 8.128, 19.738], [2.066, 10.33, 21.359], [2.062, 12.529, 22.912], [3.951, 11.421, 19.738], [9.634, 3.766, 21.354], [9.656, 5.955, 22.912], [11.526, 4.871, 19.741], [7.765, 7.043, 21.351], [7.766, 9.252, 22.881], [9.674, 8.142, 19.738], [5.852, 10.322, 21.334], [5.863, 12.52, 22.883], [7.757, 11.434, 19.741], [13.432, 3.784, 21.334], [13.447, 5.951, 22.913], [15.337, 4.886, 19.74], [11.555, 7.056, 21.363], [11.542, 9.25, 22.913], [13.444, 8.149, 19.757], [9.67, 10.339, 21.333], [9.645, 12.533, 22.88], [11.567, 11.451, 19.739], [-3.31, 8.827, 16.63], [-2.996, 6.224, 16.711], [-0.915, 7.79, 17.047], [1.191, 9.352, 16.707], [-0.596, 5.181, 17.06], [1.474, 6.737, 16.709], [3.599, 8.288, 16.694], [-0.293, 2.601, 16.629], [1.801, 4.147, 16.633], [3.879, 5.693, 17.062], [5.982, 7.271, 17.022], [-0.011, 0.017, 16.645], [2.09, 1.556, 17.095], [4.18, 3.102, 16.626], [6.276, 4.671, 16.708], [4.473, 0.512, 16.64], [6.567, 2.072, 17.047], [8.675, 3.627, 16.702], [8.984, 1.038, 17.042], [-1.796, 8.988, 14.244], [-1.497, 6.396, 14.244], [0.599, 7.951, 14.244], [2.694, 9.507, 14.244], [0.898, 5.358, 14.244], [2.994, 6.914, 14.244], [5.09, 8.47, 14.244], [1.198, 2.766, 14.244], [3.293, 4.321, 14.244], [5.389, 5.877, 14.244], [-3.892, 7.433, 14.244], [1.497, 0.173, 14.244], [3.593, 1.728, 14.244], [5.688, 3.284, 14.244], [7.784, 4.84, 14.244], [5.988, 0.691, 14.244], [8.084, 2.247, 14.244], [-1.198, 3.803, 14.244], [10.479, 1.21, 14.244], [-3.293, 8.816, 11.839], [-2.994, 6.223, 11.839], [-0.898, 7.778, 11.839], [1.198, 9.334, 11.839], [-0.599, 5.186, 11.839], [1.497, 6.741, 11.839], [3.593, 8.297, 11.839], [-0.299, 2.593, 11.839], [1.796, 4.148, 11.839], [3.892, 5.704, 11.839], [5.988, 7.26, 11.839], [0.0, 0.0, 11.839], [2.096, 1.556, 11.839], [4.192, 3.111, 11.839], [6.287, 4.667, 11.839], [4.491, 0.519, 11.839], [6.587, 2.074, 11.839], [8.682, 3.63, 11.839], [8.982, 1.037, 11.839], [-1.796, 8.988, 9.448], [-1.497, 6.396, 9.448], [0.599, 7.951, 9.448], [2.694, 9.507, 9.448], [0.898, 5.358, 9.448], [2.994, 6.914, 9.448], [5.09, 8.47, 9.448], [1.198, 2.766, 9.448], [3.293, 4.321, 9.448], [5.389, 5.877, 9.448], [-3.892, 7.433, 9.448], [1.497, 0.173, 9.448], [3.593, 1.728, 9.448], [5.688, 3.284, 9.448], [7.784, 4.84, 9.448], [5.988, 0.691, 9.448], [8.084, 2.247, 9.448], [-1.198, 3.803, 9.448], [10.479, 1.21, 9.448], [-3.293, 8.816, 7.0], [-2.994, 6.223, 7.0], [-0.898, 7.778, 7.0], [1.198, 9.334, 7.0], [-0.599, 5.186, 7.0], [1.497, 6.741, 7.0], [3.593, 8.297, 7.0], [-0.299, 2.593, 7.0], [1.796, 4.148, 7.0], [3.892, 5.704, 7.0], [5.988, 7.26, 7.0], [0.0, 0.0, 7.0], [2.096, 1.556, 7.0], [4.192, 3.111, 7.0], [6.287, 4.667, 7.0], [4.491, 0.519, 7.0], [6.587, 2.074, 7.0], [8.682, 3.63, 7.0], [8.982, 1.037, 7.0]]}, "structure_after_dft": {"cell_A": [[11.377, 0.0, 0.0], [-5.688, 9.853, 0.0], [0.0, 0.0, 29.913]], "symbols": ["Zr", "Se", "Se", "Zr", "Se", "Se", "Zr", "Se", "Se", "Zr", "Se", "Se", "Zr", "Se", "Se", "Zr", "Se", "Se", "Zr", "Se", "Se", "Zr", "Se", "Se", "Zr", "Se", "Se", "Zn", "Zn", "Zn", "Zn", "Zn", "Zn", "Zn", "Zn", "Zn", "Zn", "Zn", "Zn", "Zn", "Zn", "Zn", "Zn", "Zn", "Zn", "Zn", "Zn", "Zn", "Zn", "Zn", "Zn", "Zn", "Zn", "Zn", "Zn", "Zn", "Zn", "Zn", "Zn", "Zn", "Zn", "Zn", "Zn", "Zn", "Zn", "Zn", "Zn", "Zn", "Zn", "Zn", "Zn", "Zn", "Zn", "Zn", "Zn", "Zn", "Zn", "Zn", "Zn", "Zn", "Zn", "Zn", "Zn", "Zn", "Zn", "Zn", "Zn", "Zn", "Zn", "Zn", "Zn", "Zn", "Zn", "Zn", "Zn", "Zn", "Zn", "Zn", "Zn", "Zn", "Zn", "Zn", "Zn", "Zn", "Zn", "Zn", "Zn", "Zn", "Zn", "Zn", "Zn", "Zn", "Zn", "Zn", "Zn", "Zn", "Zn", "Zn", "Zn", "Zn", "Zn", "Zn"], "positions_A": [[5.869, 3.784, 21.276], [5.868, 5.966, 22.836], [7.758, 4.866, 19.671], [3.957, 7.06, 21.294], [3.981, 9.251, 22.839], [5.867, 8.119, 19.662], [2.072, 10.329, 21.294], [2.062, 12.531, 22.836], [3.946, 11.414, 19.662], [9.638, 3.768, 21.276], [9.656, 5.951, 22.836], [11.52, 4.877, 19.661], [7.767, 7.043, 21.277], [7.77, 9.254, 22.796], [9.681, 8.14, 19.661], [5.857, 10.32, 21.25], [5.865, 12.516, 22.794], [7.76, 11.433, 19.648], [13.436, 3.784, 21.249], [13.445, 5.944, 22.836], [15.338, 4.894, 19.66], [11.557, 7.063, 21.294], [11.538, 9.254, 22.839], [13.446, 8.15, 19.691], [9.673, 10.341, 21.249], [9.641, 12.533, 22.794], [11.578, 11.453, 19.661], [-3.303, 8.823, 16.553], [-2.987, 6.222, 16.611], [-0.908, 7.786, 16.926], [1.199, 9.342, 16.61], [-0.585, 5.176, 16.944], [1.491, 6.736, 16.596], [3.599, 8.291, 16.607], [-0.289, 2.597, 16.548], [1.806, 4.142, 16.553], [3.89, 5.688, 16.952], [5.987, 7.272, 16.907], [-0.001, 0.012, 16.556], [2.095, 1.556, 17.002], [4.189, 3.1, 16.548], [6.284, 4.669, 16.611], [4.48, 0.512, 16.556], [6.574, 2.068, 16.926], [8.682, 3.625, 16.604], [8.995, 1.044, 16.939], [-1.796, 8.988, 14.203], [-1.497, 6.396, 14.203], [0.599, 7.951, 14.203], [2.694, 9.507, 14.203], [0.898, 5.358, 14.203], [2.994, 6.914, 14.203], [5.09, 8.47, 14.203], [1.198, 2.766, 14.203], [3.293, 4.321, 14.203], [5.389, 5.877, 14.203], [-3.892, 7.433, 14.203], [1.497, 0.173, 14.203], [3.593, 1.728, 14.203], [5.688, 3.284, 14.203], [7.784, 4.84, 14.203], [5.988, 0.691, 14.203], [8.084, 2.247, 14.203], [-1.198, 3.803, 14.203], [10.479, 1.21, 14.203], [-3.293, 8.816, 11.863], [-2.994, 6.223, 11.863], [-0.898, 7.778, 11.863], [1.198, 9.334, 11.863], [-0.599, 5.186, 11.863], [1.497, 6.741, 11.863], [3.593, 8.297, 11.863], [-0.299, 2.593, 11.863], [1.796, 4.148, 11.863], [3.892, 5.704, 11.863], [5.988, 7.26, 11.863], [0.0, 0.0, 11.863], [2.096, 1.556, 11.863], [4.192, 3.111, 11.863], [6.287, 4.667, 11.863], [4.491, 0.519, 11.863], [6.587, 2.074, 11.863], [8.682, 3.63, 11.863], [8.982, 1.037, 11.863], [-1.796, 8.988, 9.545], [-1.497, 6.396, 9.545], [0.599, 7.951, 9.545], [2.694, 9.507, 9.545], [0.898, 5.358, 9.545], [2.994, 6.914, 9.545], [5.09, 8.47, 9.545], [1.198, 2.766, 9.545], [3.293, 4.321, 9.545], [5.389, 5.877, 9.545], [-3.892, 7.433, 9.545], [1.497, 0.173, 9.545], [3.593, 1.728, 9.545], [5.688, 3.284, 9.545], [7.784, 4.84, 9.545], [5.988, 0.691, 9.545], [8.084, 2.247, 9.545], [-1.198, 3.803, 9.545], [10.479, 1.21, 9.545], [-3.293, 8.816, 7.131], [-2.994, 6.223, 7.131], [-0.898, 7.778, 7.131], [1.198, 9.334, 7.131], [-0.599, 5.186, 7.131], [1.497, 6.741, 7.131], [3.593, 8.297, 7.131], [-0.299, 2.593, 7.131], [1.796, 4.148, 7.131], [3.892, 5.704, 7.131], [5.988, 7.26, 7.131], [0.0, 0.0, 7.131], [2.096, 1.556, 7.131], [4.192, 3.111, 7.131], [6.287, 4.667, 7.131], [4.491, 0.519, 7.131], [6.587, 2.074, 7.131], [8.682, 3.63, 7.131], [8.982, 1.037, 7.131]]}}], "notes_on_the_results": {"known_limit": "For monolayer ZrSe₂ on Zn(0001), the barriers depend on where in the sheet its HSE06 edges are lined up. If r²SCAN+rVV10's potential is read at the face that is away from the contact, in place of the innermost atoms, the electron barrier is about 0.13 eV lower, and the hole barrier as much higher, which is 13% of the sheet's gap. Which reading is the better is untested here, so that is an uncertainty, and not a correction. Both come from the same runs of our DFT code, and differ because the contact doesn't shift the potential evenly through the sheet.", "notes": ["in the slab's own method the sheet's conduction edge lies at +0.06 eV from the Fermi level, so with 0.1 eV of smearing electrons enter that band and hold the Fermi level there; the electron barrier uses HSE06's edge with its spin–orbit shift, which lies at +0.18 eV from that one"]}, "run_times": ["starting structure from the learned potential PET-MAD, 2 runs (103 to 122 atoms): 55 to 75 s each on 16 vCPUs (AMD EPYC).", "r²SCAN+rVV10 relaxation in our DFT code, 2 runs (103 to 122 atoms): 158 to 324 s each on 60 vCPUs (AMD EPYC).", "r²SCAN+rVV10 single point in our DFT code, 2 runs (103 to 122 atoms): 221 to 318 s each on 60 vCPUs (AMD EPYC).", "r²SCAN+rVV10 single points on the whole and its two parts in our DFT code, 2 runs (103 to 122 atoms): 218 to 269 s each on 60 vCPUs (AMD EPYC)."]}